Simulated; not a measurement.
{"formula": "Cu3Nb(PO4)4", "space_group": "Pm", "property": "band gap", "method": {"name": "HSE06, without phonons or spin–orbit coupling", "program": "dft", "known_error": "In our tests HSE06 and r²SCAN disagreed on which magnets are half-metals, as on Co₂MnSi and Co₂FeSi, and we have no test of one spin's gap against measurement."}, "notes": ["HSE06 exaggerates a metal's splitting of the spins, and can make a half-metal of one that really has no such gap, or no moments.", "The calculation keeps the crystal's symmetry, so it could miss a gap that needs orbitals or charges to order, or atoms to pair.", "The remaining notes are on the crystal's structure and ground state.", "Without a U, r²SCAN can turn an insulating oxide or halide with moments into a metal.", "r²SCAN can give a metal moments that are too large, or that the real one lacks, and can choose the wrong order."], "caution": "The crystal's structure or ground state is in some doubt; see the notes after the results.", "structure": {"cell": {"a": 5.089, "b": 6.046, "c": 9.878, "beta": 90.67}, "sites": [["Cu", "1a", 0, 0, 0], ["Cu", "1a", 0.2508, 0, 0.5017], ["Cu", "1b", 0.5049, 0.5, 0.8887], ["Nb", "1b", 0.8433, 0.5, 0.4101], ["P", "1a", 0.4479, 0, 0.8051], ["P", "1a", 0.8252, 0, 0.2937], ["P", "1b", 0.277, 0.5, 0.5952], ["P", "1b", 0.9589, 0.5, 0.0773], ["O", "1a", 0.1175, 0, 0.3247], ["O", "1a", 0.1502, 0, 0.8312], ["O", "1a", 0.4739, 0, 0.6493], ["O", "1a", 0.7639, 0, 0.1445], ["O", "1b", 0.2556, 0.5, 0.7445], ["O", "1b", 0.5606, 0.5, 0.5458], ["O", "1b", 0.6631, 0.5, 0.0623], ["O", "1b", 1.0028, 0.5, 0.2415], ["O", "2c", 0.1028, 0.2989, 0.0243], ["O", "2c", 0.115, 0.3109, 0.5226], ["O", "2c", 0.5926, 0.1991, 0.8673], ["O", "2c", 0.6933, 0.2065, 0.3639]], "relaxed_in": "r²SCAN", "starting_structure": "a calculated one from the Alexandria database"}, "values": {"band_gap_eV": 0.0, "gap_of_one_spin_eV": 3.42, "sizes_of_the_largest_moments_within_atomic_spheres_μB": {"Cu": 0.75}}, "ground_state": {"method": "r²SCAN", "program": "dft", "energy_above_hull_meV_per_atom": 87, "band_gap_eV": 0.0, "magnetic_order": "ferrimagnetic", "kind_of_order_is_decided_in_this_method": false}, "notes_on_the_results": {"notes": ["It is a half-metal in HSE06: the spin of the negative moments has a gap of 3.42 eV, with the Fermi level about 0.8 eV above the gap's lower edge.", "In r²SCAN it is a half-metal too.", "The remaining notes are on the crystal's structure and ground state.", "The magnetic order is undecided, since the lowest states are too close to rank with confidence."]}, "run_times": {"this_property": ["HSE06 single point with band energies (24 atoms, 60 k-points, bands at 9 k-points, spin-polarised): 2.2 min on 16 vCPUs (AMD EPYC).", "HSE06 single point with band energies (24 atoms, 60 k-points, bands at 9 k-points, spin-polarised): 95 s on 32 vCPUs (AMD EPYC).", "PBEsol+U single point, 2 runs (24 atoms, 8 k-points, spin-polarised): 11 to 12 s each on 4 vCPUs (AMD EPYC).", "PBEsol+U search for the lowest filling of the orbitals (24 atoms, 8 k-points, spin-polarised, light settings): 54 s on 4 vCPUs (AMD EPYC).", "Together these used 92 vCPU-minutes."]}}